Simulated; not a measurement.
{"defect": "Al in place of Ga", "passivant": "H", "place": "2.6 Å into the amorphous InGaZnO₄ from interface 2, amorphous InGaZnO₄ over amorphous Al₂O₃", "stack": "amorphous Al₂O₃ on amorphous InGaZnO₄", "series": ["H beside an impurity on one Ga site of amorphous InGaZnO₄ (at Ga19) in a stack of amorphous Al₂O₃ on amorphous InGaZnO₄, by the impurity"], "model": "The clean cell has 270 atoms and is 11.0 × 11.0 Å in the plane. It repeats 14 Å of amorphous InGaZnO₄ and 11 Å of amorphous Al₂O₃, with no vacuum. The periodic stack has 14 Å of amorphous InGaZnO₄ and 11 Å of amorphous Al₂O₃, with two abrupt interfaces and no hydrogen. Both glasses were melted and quenched together, with walls to keep their cations from mixing, on the learned potential NEP89, and then annealed on the learned potential PET-MAD, while a restraint kept the layers from polarising along the normal. This one was chosen from 8 that r²SCAN relaxed, by their energies, gaps, built-in fields and odd coordinations. r²SCAN aged it by keeping whichever of 630 local disturbances lowered it, and relaxed its atoms and its period at a fixed area. The disorder of so small a cell leaves a built-in field of about 0.4 V/nm in the amorphous InGaZnO₄, in r²SCAN. It is one model of many possible local structures.", "method": "Plane-wave PAW DFT in our DFT code, with waves that fade out about a cutoff of 510 eV and end at 561, the one k-point (¼, ¼, ¼) and 0.01 eV of Gaussian smearing. The meta-GGA r²SCAN and the screened hybrid HSE06 each relaxed all the atoms, at a fixed lattice. The learned potential PET-MAD, which knows no charge, relaxed 54 starts of the bare defect and 80 with the passivant, and proposed their forms. Rough neutral single points, and then the relaxed states' orbitals, suggested which charges could be stable with the Fermi level between about -0.1 and 2.9 eV on HSE06's scale below. No charge past ±4 was tried, nor past ±2 in a cell that differs from the clean one only by an O atom or an added H. r²SCAN relaxed the likeliest forms, and any that were built by rule, with the charge 0 or −1 when bare and +1 or 0 with the passivant. In each charge that the bare defect or the passivated one held, it also relaxed any new form among the lowest two that another learned potential found from those forms and 32 or more distortions. For the bare and the passivated defect that search had two rounds, whose starts and forms are counted together, repeats included. The second had more and other distortions, and handed up to twice as many forms to r²SCAN. HSE06 relaxed the lowest of them, and further starts. Each charge's lowest state was then solved again with a free spin and a search for lower electronic states. A charge counts only if it stays at the defect, and its periodic images are removed by this study's own solution of Komsa and Pasquarello's model for layered dielectrics. The single points are only of the charges that HSE06 holds. So small a cell can't show a shallow level. A layer's band edges are calculated apart, in the same functional on a k-mesh, and lined up by the potential at its inner atoms. They are the bulk material's, and lack a thin layer's confinement, though a monolayer's are those of the lone sheet. A crystal's have r²SCAN's shift from spin–orbit coupling, which nothing else has, and a glass's lie in the tails of its bands. No energy has vibrations or temperature.", "known_errors": "Against 10 measured activation energies of H₂'s reaction with dangling bonds and of the H's loss, with zero-point terms, HSE06 was 0.35 eV off on average (16% of their size). That missed our marks, but beat predicting no change between like cases. The others' mean misses were: HISS 0.36 eV (17%), r²SCAN 0.39 eV (18%). At the Si and Ge of a channel, its barriers counted from H₂ in the gas were on average 0.33 eV too low (21%), and its energies to free an H atom 0.48 eV too high (18%). Some of the measured barriers count from H₂ dissolved in the oxide, which could move that first error by 0.1 eV (6%) either way. Those are all in Si, SiGe, SiC or SiO₂, and no other material's, passivant's or step's energy was checked. r²SCAN's anharmonic X–H stretches were on average 2.6% from 12 measured ones, some of them on free surfaces. That failed our check, as it did no better between like cases than predicting no change. Against 10 measured levels of dangling bonds at Si and SiC under SiO₂, HSE06 was 0.58 eV off on average (28% of the gap). That failed our check, as it did no better between like cases than predicting no change. On Si its +1/0 levels were on average 0.31 eV too low (28%), and its 0/−1 levels 0.13 eV too high (12%). On SiC those of a C adatom over a second-layer C, which may not be the measured centre, were 2.01 eV too high (62%). Against 46 measured levels of main-group defects in bulk crystals, placed in the middle of such stacks' channels, HSE06 gave a value for 43, and was 0.13 eV off on average (7% of the gap). That missed our marks, but beat predicting no change between like cases. Against 24 measured levels of transition metals placed likewise, HSE06 was 0.18 eV off on average (13% of the gap). That passed our check. Against 9 measured levels in insulators, which are less surely assigned, HSE06 gave a value for 7, and was 0.54 eV off on average (8% of the insulator's calculated gap), mostly too low. That missed our marks, but beat predicting no change between like cases. Against 36 measured valence offsets at insulators, HSE06 was 0.73 eV off on average (36% of their size), mostly too low. That missed our marks, but beat predicting no change between like cases. HSE06's isotropic hyperfine couplings were a median of 22% from 9 measured ones. That missed our marks, but beat predicting no change between like cases. This stack's HSE06 barrier for holes from amorphous InGaZnO₄ into amorphous Al₂O₃, as a mean over its interfaces, is 1.21 eV (127%) under one laboratory's measurement, and has the opposite sign, so which side's band edge is the higher is probably wrong here. A 4×4 k-mesh moved r²SCAN's formation energies of seven defects by up to 0.03 eV (about 1%) in a stack on Si that is 12 Å wide, and a Si vacancy's by 0.18 eV (about 5%) in one of 11 Å. The search for forms had one round unless the method says two, and it can miss a lower one, above all in a glass. After one round, a harder search put some charge over 0.1 eV lower in r²SCAN in 18 of 70 random defects, by 0.55 eV on average (19% of those formation energies) and up to 1.3. After two, a third round did so in 8 of 50 others, by 0.47 eV on average (23% of those formation energies) and up to 1.0. A state with fewer than two unpaired electrons had our DFT code's light search for lower electronic states, and its standard one lowered none of 180 such states. In 139 defects, VASP's r²SCAN levels on the same structures differed by 0.02 eV on average (0.8% of the first layer's HSE06 gap). In 73 cases drawn at random, a wider search from another seed found a passivated form over 0.1 eV lower in r²SCAN for 21, by up to 3.44 eV (74% of its binding energy). In 69 cases, VASP's r²SCAN binding energy on the same structures differed by 0.03 eV on average (0.5%).", "notes": ["The lone interstitial: In HSE06's charge +1 it brings the new bonds Ga18–O129, In24–O110, In24–O231, In37–O72, In37–O218, In39–O117, Zn41–O258, Zn43–O85, Zn44–O104 and O90–H271. In HSE06's charge +1 the stack has rebonded well beyond the defect, and an atom over 5 Å away has moved by over 1 Å. Its energy and levels include that rearrangement.", "In HSE06 the valence band of amorphous Al₂O₃ reaches into the gap of amorphous InGaZnO₄, to 0.10 eV, so a level or a Fermi level under that lies in that band.", "Bare: None of the other charges that were tried gave HSE06 a deep level in that range. This cell can't show a shallow level.", "With the passivant: Other charges were tried only in r²SCAN, which gave none that HSE06 took up. This cell can't show a shallow level."], "conventions": "Edges, levels and orbitals count from each functional's own valence edge of amorphous InGaZnO₄, where that layer comes nearest to the bare defect, though a lone interstitial inside that layer counts from the edge at its own place. A built-in field makes that edge vary with depth, which moves any energy that changes the charge. A binding energy is what it takes to remove the passivant, and a reaction energy is negative where passivation gives energy off. An energy at an edge or at mid-gap has the Fermi level there in amorphous InGaZnO₄, and each defect in its lowest held charge. Atoms keep their numbers in the clean stack, added ones follow those, and z runs across the layers. Each near atom is at its periodic image nearest the defect, so a bond may cross the cell's edge. An IAO charge is an atom's charge in our DFT code's intrinsic atomic orbitals.", "band_edges_eV": {"HSE06": {"amorphous InGaZnO₄": {"valence": 0.0, "conduction": 2.62}, "amorphous Al₂O₃": {"valence": 0.1, "conduction": 5.54}}, "HISS": {"amorphous InGaZnO₄": {"valence": 0.0, "conduction": 3.55}, "amorphous Al₂O₃": {"valence": 0.04, "conduction": 6.54}}, "TASK": {"amorphous InGaZnO₄": {"valence": 0.0, "conduction": 2.47}, "amorphous Al₂O₃": {"valence": 0.0, "conduction": 6.11}}, "r²SCAN": {"amorphous InGaZnO₄": {"valence": 0.0, "conduction": 1.51}, "amorphous Al₂O₃": {"valence": 0.07, "conduction": 4.45}}}, "binding_energy_eV": {"against a free H atom": {"at the valence edge": {"HSE06": 5.75, "HISS": 6.44, "r²SCAN": 4.86}, "at mid-gap": {"HSE06": 4.44, "HISS": 4.66, "r²SCAN": 4.1}, "at the conduction edge": {"HSE06": 3.13, "HISS": 2.88, "r²SCAN": 3.34}}}, "reaction_energy_at_mid-gap_eV": {"exchanging atoms with H₂ molecules": {"HSE06": -2.17, "HISS": -2.4, "r²SCAN": -1.77}}, "effect on the gap of amorphous InGaZnO₄": {"bare, it is neutral across the gap; with the passivant, it has the charge +1 across the gap, as a fixed charge or an ionised donor": ["HSE06", "HISS", "r²SCAN"]}, "lowest_held_charges_as_the_Fermi_level_rises_through_that_gap": {"bare": {"HSE06": ["0"], "HISS": ["0"], "TASK": ["0"], "r²SCAN": ["0"]}, "passivated": {"HSE06": ["+1"], "HISS": ["+1"], "r²SCAN": ["+1"]}}, "charge_transition_levels_eV": {"bare": "No deep level was found.", "passivated": "No deep level was found."}, "agreement_of_the_functionals": {"spread_of_the_binding_energy_at_mid-gap": "0.56 eV, or 13% of HSE06's binding energy", "all_give_the_reaction_with_the_elements_one_sign": true, "all_give_one_effect_on_the_gap": true}, "bare_at_mid-gap_in_HSE06": [{"charge": "0", "net_spin_moment_mu_B": 0, "atoms": [{"atom": "Al271", "bonds_angstrom": {"O96": 1.73, "O131": 1.758, "O65": 1.758, "O238": 1.789}, "bond_angles_degrees": [93.6, 96.3, 111.5, 112.7, 118.0, 121.7], "iao_charge": 1.19}], "new_bonds_angstrom": {"O65–Al271": 1.76, "O96–Al271": 1.73, "O131–Al271": 1.76, "O238–Al271": 1.79}, "largest_move_of_a_host_atom_angstrom": {"within 5 Å": 0.11, "beyond": 0.03}, "included_correction_for_periodic_images_eV": 0.0}], "passivated_in_HSE06": [{"charge": "+1", "net_spin_moment_mu_B": 0, "atoms": [{"atom": "Al271", "bonds_angstrom": {"O96": 1.736, "O131": 1.745, "O65": 1.749, "O238": 1.783}, "bond_angles_degrees": [98.7, 100.3, 107.3, 111.2, 116.0, 121.3], "iao_charge": 1.21}, {"atom": "H272", "bonds_angstrom": {"O128": 0.963}, "iao_charge": 0.38}, {"atom": "Ga17", "bonds_angstrom": {"O64": 1.807, "O243": 1.848, "O95": 1.862, "O238": 1.977}, "bond_angles_degrees": [90.0, 93.6, 106.6, 109.4, 125.8, 126.4], "iao_charge": 1.07, "iao_charge_in_the_clean_stack": 1.06}, {"atom": "O131", "bonds_angstrom": {"Al271": 1.745, "Zn45": 1.885, "In22": 2.124}, "bond_angles_degrees": [107.7, 118.6, 130.4], "iao_charge": -1.01, "iao_charge_in_the_clean_stack": -0.95}, {"atom": "In22", "bonds_angstrom": {"O231": 2.051, "O203": 2.078, "O131": 2.124, "O64": 2.154, "O77": 2.23}, "iao_charge": 1.24, "iao_charge_in_the_clean_stack": 1.23}, {"atom": "O65", "bonds_angstrom": {"Al271": 1.749, "Zn46": 1.89, "In35": 2.254}, "bond_angles_degrees": [106.8, 121.2, 129.8], "iao_charge": -1.05, "iao_charge_in_the_clean_stack": -0.95}, {"atom": "In37", "bonds_angstrom": {"O203": 2.065, "O261": 2.102, "O242": 2.115, "O68": 2.196, "O218": 2.463}, "iao_charge": 1.2, "iao_charge_in_the_clean_stack": 1.18}, {"atom": "O100", "bonds_angstrom": {"Ga15": 1.816, "Zn45": 2.008, "Zn57": 2.04}, "bond_angles_degrees": [97.8, 106.2, 140.9], "iao_charge": -1.06, "iao_charge_in_the_clean_stack": -1.0}], "new_bonds_angstrom": {"In21–O72": 2.38, "In37–O218": 2.46, "In39–O117": 2.23, "O65–Al271": 1.75, "O96–Al271": 1.74, "O128–H272": 0.96, "O131–Al271": 1.74, "Al187–O249": 1.96, "O238–Al271": 1.78}, "broken_bonds_angstrom": {"Ga17–O131": 2.6, "In22–O65": 3.12, "In37–O100": 2.9, "In39–O72": 3.21, "Zn46–O92": 2.74, "O97–Al187": 2.5}, "largest_move_of_a_host_atom_angstrom": {"within 5 Å": 0.55, "beyond": 0.66}, "included_correction_for_periodic_images_eV": 0.02, "near_atoms_angstrom": {"O131": [-0.1, -0.08, 1.59], "H272": [1.52, -0.15, -0.6], "Al271": [-1.52, 0.15, 0.6], "O128": [1.76, 0.76, -0.41], "O96": [-1.52, 1.23, -0.75], "Zn45": [1.52, 0.89, 1.65], "O65": [-1.92, -1.52, 0.25], "O92": [0.2, 0.13, -2.49], "Zn46": [-0.82, -2.05, -1.19], "Ga9": [0.99, 1.87, -1.89], "O77": [1.52, -2.43, 0.6], "In22": [0.28, -2.01, 2.4], "O238": [-2.64, 0.7, 1.87], "Ga15": [3.1, -1.68, 1.18], "O100": [2.8, -0.43, 2.46], "Zn51": [3.82, 0.9, -0.36], "Ga17": [-1.68, 0.46, 3.59], "O88": [3.96, -1.02, -0.3], "Zn58": [-2.29, 2.76, 2.02], "O64": [-0.68, -0.98, 4.04], "O243": [-1.11, 2.22, 3.52], "O231": [-1.17, -3.46, 2.31], "O116": [-4.39, 0.3, -0.34], "In35": [-3.03, -3.03, 1.5], "Ga16": [-4.42, 0.09, 1.48], "O203": [1.57, -2.75, 3.85], "Zn57": [3.79, 0.86, 3.68], "O95": [-3.25, 0.35, 4.59], "O242": [2.39, 0.59, 5.14], "In37": [2.6, -1.51, 5.14], "O261": [1.04, -1.52, 6.54], "O68": [4.64, -2.25, 4.79], "O218": [3.56, -0.92, 7.33]}}], "hydrogen's_vibrations_in_r²SCAN": {"charge": "+1", "stretches_with_only_that_bond's_atoms_moving_per_cm": [{"bond": "O128–H272", "length_angstrom": 0.969, "with_H": {"harmonic": 3688, "anharmonic_fundamental": 3504}, "with_D": {"harmonic": 2685, "anharmonic_fundamental": 2587}}], "harmonic_modes_of_its_H_with_all_other_atoms_held_per_cm": [755, 900, 3581], "their_zero_point_energy_eV": {"H": 0.325, "D": 0.23}}, "higher_forms_with_the_passivant": {"charge +1": {"HSE06": [{"eV_higher": 0.11, "net_spin_moment_mu_B": 0, "new_bonds_angstrom": {"In21–O72": 2.37, "In37–O218": 2.32, "In39–O117": 2.2, "Zn46–O77": 2.1, "Zn46–O231": 2.19, "Zn55–O65": 2.28, "O65–Al271": 1.75, "O96–Al271": 1.73, "O128–H272": 0.96, "O131–Al271": 1.76, "Al187–O249": 1.93, "O238–Al271": 1.8}, "broken_bonds_angstrom": {"Ga17–O131": 2.61, "In22–O65": 3.36, "In37–O100": 3.08, "In39–O72": 3.27, "Zn46–O92": 3.85, "Zn46–O136": 3.36, "O97–Al187": 2.59}}], "r²SCAN": [{"eV_higher": 0.11, "net_spin_moment_mu_B": 0, "new_bonds_angstrom": {"In37–O218": 2.32, "In39–O117": 2.21, "Zn46–O77": 2.11, "Zn46–O231": 2.18, "Zn55–O65": 2.28, "O65–Al271": 1.75, "O96–Al271": 1.73, "O128–H272": 0.97, "O131–Al271": 1.76, "Al187–O249": 1.93, "O238–Al271": 1.8}, "broken_bonds_angstrom": {"Ga17–O131": 2.59, "In22–O65": 3.35, "In37–O100": 3.04, "In39–O72": 3.25, "Zn46–O92": 3.83, "Zn46–O136": 3.34, "O97–Al187": 2.61}}, {"eV_higher": 0.47, "net_spin_moment_mu_B": 0, "new_bonds_angstrom": {"In37–O218": 2.49, "In39–O117": 2.23, "O65–Al271": 1.74, "O96–Al271": 1.75, "O116–H272": 1.01, "O131–Al271": 1.73, "O238–Al271": 1.8}, "broken_bonds_angstrom": {"In22–O65": 3.02, "In25–O117": 2.53, "In37–O100": 2.68, "In39–O72": 3.17}}, {"eV_higher": 0.51, "net_spin_moment_mu_B": 0, "new_bonds_angstrom": {"In39–O117": 2.26, "O65–Al271": 1.75, "O96–Al271": 1.74, "O128–H272": 1.0, "O131–Al271": 1.74, "Al187–O249": 1.96, "O238–Al271": 1.79}, "broken_bonds_angstrom": {"Ga17–O131": 2.56, "In22–O65": 3.02, "In37–O100": 2.62, "In39–O72": 3.15, "O97–Al187": 2.5}}, {"eV_higher": 0.56, "net_spin_moment_mu_B": 0, "new_bonds_angstrom": {"In39–O117": 2.24, "O65–Al271": 1.73, "O96–Al271": 1.79, "O96–H272": 1.05, "O131–Al271": 1.71, "O238–Al271": 1.78}, "broken_bonds_angstrom": {"Ga5–O96": 2.6, "In22–O65": 2.9, "In25–O117": 2.52, "In37–O100": 2.63, "In39–O72": 3.16}}, {"eV_higher": 0.71, "net_spin_moment_mu_B": 0, "new_bonds_angstrom": {"O65–Al271": 1.76, "O96–Al271": 1.72, "O131–Al271": 1.8, "O131–H272": 1.01, "O238–Al271": 1.79}, "broken_bonds_angstrom": {"Ga17–O131": 2.7, "In22–O131": 2.63, "In30–O242": 2.78, "Zn50–O243": 2.63}}, {"eV_higher": 0.88, "net_spin_moment_mu_B": 0, "new_bonds_angstrom": {"O65–Al271": 1.78, "O96–Al271": 1.74, "O116–Al271": 2.07, "O131–Al271": 2.02, "O131–H272": 0.99, "O238–Al271": 1.78}, "broken_bonds_angstrom": {"Ga17–O131": 2.91}}]}}, "charges_tried_and_not_held_with_the_passivant": {"r²SCAN": {"0": "an electron lay in the stack's own empty states, wholly or in part"}}, "run_times": ["r²SCAN relaxation in our DFT code, 28 runs (270 to 271 atoms): 71 to 345 s each on 16 vCPUs (AMD EPYC).", "search of the defect's forms with the learned potential PET-MAD, 6 runs (270 to 271 atoms): 152 to 478 s each on 16 vCPUs (AMD EPYC, Intel Xeon).", "r²SCAN single point with a search for lower states in our DFT code, 4 runs (270 to 271 atoms): 125 to 171 s each on 16 vCPUs (AMD EPYC).", "r²SCAN rough single points on the proposed forms in our DFT code, 12 runs (270 to 271 atoms): 89 to 222 s each on 16 vCPUs (AMD EPYC, AMD EPYC 9755, Intel Xeon 6975P-C, Intel Xeon Platinum 8488C).", "r²SCAN relaxation in our DFT code, 22 runs (270 to 271 atoms): 11 to 22 s each on one H100.", "relaxations with a learned potential, and not DFT, 11 runs (270 to 271 atoms): 6 to 23 s each on one shared H100.", "r²SCAN single point with a search for lower states in our DFT code, 2 runs (270 to 271 atoms): 13 to 25 s each on one H100.", "HSE06 relaxation in our DFT code, 4 runs (270 to 271 atoms): 19 to 95 s each on one H200.", "HSE06 single point with a search for lower states in our DFT code, 3 runs (270 to 271 atoms): 35 to 44 s each on one H200.", "HSE06 relaxation in our DFT code, 4 runs (270 to 271 atoms): 15 to 29 s each on one H100.", "HSE06 single point with a search for lower states in our DFT code, 2 runs (270 to 271 atoms): 38 to 43 s each on one H100.", "HISS single point with a search for lower states in our DFT code, 3 runs (270 to 271 atoms): 55 to 63 s each on one H100.", "TASK single point with a search for lower states in our DFT code (270 atoms): 13 s on one H100.", "TASK single point with a search for lower states in our DFT code (270 atoms): 129 s on 16 vCPUs (AMD EPYC).", "r²SCAN displacements of hydrogen in our DFT code (271 atoms): 710 s on 16 vCPUs (AMD EPYC 9755)."]}